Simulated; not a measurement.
{"formula": "Sr2LaPaO6", "space_group": "P2_1/c", "property": "relaxed structure and formation energy", "method": {"name": "r²SCAN", "program": "dft", "known_error": "On compounds of Pa to Cm in our tests, with or without rVV10, it missed over 50 measured formation enthalpies by 0.07 to 0.08 eV per atom and 147 volumes by 2.2% on average. Its competing phases and elements may have used any of our builds. Put on one zero, their energies agreed within 0.13 meV per atom in nine of ten, but about one magnetic run in fifty ended in another state."}, "notes": ["A learned potential took the relaxation's first steps, and DFT finished it. No distortion of lower symmetry was looked for, except any that an order of spins or orbitals brings, so the crystal may be unstable against one.", "The values with spin–orbit coupling rest on a further run, with no atom moved. All the others leave it out. With Pa to Cm we haven't tested the coupling's effect on the formation energy against measurement, and it can differ much between functionals and between programs.", "The hull is built from a list of measured and predicted phases of these elements, in the same method. Most of those were relaxed by a learned potential and then loosely by DFT, which in a few left the potential's cell as it was.", "In our tests the cohesive energies of Th to Cm missed by up to 1 eV per atom.", "A label such as O1 counts that element's sites, in the structure's order.", "Our list of phases has no other structure of this formula, so none was compared.", "Few compounds of Pa have been made, so a missing competing phase is likelier than usual.", "Protactinium has no stable isotope, so this crystal is radioactive.", "Where empty 5f levels set the gap, that in r²SCAN can be far narrower than a hybrid functional's, and we haven't tested it against measurement.", "With spin–orbit coupling a gap in r²SCAN is usually too narrow, so it needn't be nearer the real one than the gap without."], "values": {"formation_energy_eV_per_atom": -3.577, "energy_above_hull_meV_per_atom": 6, "cohesive_energy_eV_per_atom": 6.67, "band_gap_eV": 3.85, "gap_is_direct": false, "least_direct_gap_eV": 3.93, "density_g_per_cm3": 6.42, "volume_Å3_per_atom": 16.57, "magnetic_order": "none", "formation_energy_with_spin_orbit_eV_per_atom": -3.589, "band_gap_with_spin_orbit_eV": 3.5, "least_direct_gap_with_spin_orbit_eV": 3.58, "dimensions_of_bonding": 3, "is_polar": false, "nearest_neighbours_Å": {"Pa–O": 2.17, "La–O": 2.4, "Sr–O": 2.5}, "neighbours": {"Sr": "8 O at 2.50 to 3.24 Å [1 more O at 3.72 Å]", "La": "6 O (2 at 2.40, 2 at 2.42 and 2 at 2.44 Å) [LaO₆ octahedron, angles 85 to 95°]", "Pa": "6 O (2 at 2.17 and 4 at 2.20 Å) [PaO₆ octahedron]", "O1": "1 Pa at 2.17 Å, 1 La at 2.40 Å and 3 Sr (1 at 2.51, 1 at 2.92 and 1 at 3.09 Å)", "O2": "1 Pa at 2.20 Å, 1 La at 2.42 Å and 3 Sr (1 at 2.51, 1 at 2.82 and 1 at 3.24 Å)", "O3": "1 Pa at 2.20 Å, 1 La at 2.44 Å and 2 Sr at 2.50 and 2.60 Å"}, "shortest_distances_of_other_pairs_Å": {"Sr–La": 3.55, "Sr–Pa": 3.59}, "lowest_mixture_of_other_formulas": [{"formula": "LaPaO4", "space_group": "R-3m", "share_of_atoms": 0.6, "formation_energy_eV_per_atom": -3.987, "structure_is_by_analogy": true}, {"formula": "SrO", "space_group": "Fm-3m", "share_of_atoms": 0.4, "formation_energy_eV_per_atom": -2.976, "structure_is_from": "the Materials Project"}], "energy_above_that_mixture_meV_per_atom": 6}, "structure": {"cell": {"a": 6.068, "b": 6.265, "c": 10.615, "beta": 124.78}, "sites": [["Sr", "4e", 0.2324, 0.0484, 0.7466], ["La", "2a", 0, 0, 0], ["Pa", "2d", 0.5, 0, 0.5], ["O", "4e", 0.1524, 0.1851, 0.4432], ["O", "4e", 0.2455, 0.7136, 0.4295], ["O", "4e", 0.3825, 0.0568, 0.2647]], "relaxed_in": "r²SCAN", "before_relaxation": {"source": "a calculated one from the Alexandria database", "space_group": "P2_1/c", "cell": {"a": 6.102, "b": 6.291, "c": 10.686, "beta": 124.76}, "sites": [["Sr", "4e", 0.2333, 0.0463, 0.7466], ["La", "2a", 0, 0, 0], ["Pa", "2d", 0.5, 0, 0.5], ["O", "4e", 0.1534, 0.1862, 0.444], ["O", "4e", 0.2459, 0.7136, 0.431], ["O", "4e", 0.3798, 0.0552, 0.2644]]}}, "notes_on_the_results": {"notes": ["Through its 8 O, Sr shares faces with 1 La and 1 Pa, edges with 4 Sr, 2 La and 2 Pa, and corners with 6 Sr, 1 La and 1 Pa. Through its 6 O, La shares faces with 2 Sr, edges with 4 Sr, and corners with 2 Sr and 6 Pa. Through its 6 O, Pa shares faces with 2 Sr, edges with 4 Sr, and corners with 2 Sr and 6 La.", "The formation energy is relative to fcc Sr (ferromagnetic in r²SCAN, unlike the real metal; the moments lower that metal by about 8 meV per Sr atom), double hcp La, tetragonal Pa and O₂ molecules.", "The relaxed crystal is itself among the listed phases, one from Alexandria.", "No moments survive from a start with parallel spins.", "The band gap is indirect, from Γ to the zone-boundary point k = (0.5, 0, 0). The least direct gap lies at Γ. Here k is in the reciprocal axes of the conventional cell."]}, "run_times": {"relaxation_and_ground_state": ["The learned potential PET-MAD, first guess at the structure, which DFT may not use (20 atoms): 10 s on 4 vCPUs (Intel Xeon).", "r²SCAN single point, 2 runs (20 atoms): 14 s (36 k-points, spin-polarised) and 20 s (24 k-points) on 4 vCPUs.", "r²SCAN single point (20 atoms, 120 k-points): 21 s on 16 vCPUs (Intel Xeon).", "r²SCAN relaxation (20 atoms, 36 k-points, 5 steps): 11 s on 16 vCPUs (AMD EPYC).", "r²SCAN single point with band energies, 2 runs (20 atoms, 36 k-points): 8 s (bands at 30 k-points) and 26 s (bands at 85 k-points) on 16 vCPUs.", "r²SCAN+SOC single point with band energies, 2 runs (20 atoms, 24 k-points): 25 s (bands at 13 k-points) and 31 s (with a search for the band edges over many further k-points) on 16 vCPUs (Intel Xeon).", "Together these used 35 vCPU-minutes."]}}